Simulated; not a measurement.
{"formula": "TbCu2Ge2", "space_group": "I4/mmm", "property": "plasma frequency and Fermi velocity", "method": {"name": "r²SCAN", "program": "Our DFT code and BoltzTraP2 26.3.1", "known_error": "In our tests on 28 metals, its plasma frequencies missed the measured ones by 13% in the median and were mostly too high, most of all in the magnets Fe and FeSn, at 1.7 and 2.6 times the measured."}, "notes": ["BoltzTraP2 interpolated the bands from 556 irreducible k-points. The sums over the Fermi surface are at 300 K, without spin–orbit coupling. The plasma frequency is Drude's, unscreened. All electrons are taken to have one mean free path λ, which isn't calculated. Correlations that make electrons heavier are left out.", "The remaining notes are on the crystal's structure and ground state.", "Tb is calculated as trivalent, with its 4f electrons held in the core, so their moment and levels are left out. Its PAW file is pslibrary's, regenerated with an added f projector that was set by agreement with VASP."], "structure": {"cell": {"a": 4.04, "c": 10.219}, "sites": [["Tb", "2a", 0, 0, 0], ["Cu", "4d", 0, 0.5, 0.25], ["Ge", "4e", 0, 0, 0.3801]], "relaxed_in": "r²SCAN", "starting_structure": "a calculated one from the Materials Project"}, "values": {"plasma_frequency_eV": 4.88, "rms_fermi_velocity_1e5_m_per_s": 8.05, "resistivity_times_mean_free_path_1e-16_ohm_m2": 17.3, "lowest_plasma_frequency_eV": 4.71, "highest_plasma_frequency_eV": 4.97, "resistivity_times_mean_free_path_along_best_axis_1e-16_ohm_m2": 16.0, "resistivity_times_mean_free_path_along_worst_axis_1e-16_ohm_m2": 18.0}, "ground_state": {"method": "r²SCAN", "program": "our DFT code", "energy_above_hull_meV_per_atom": 0, "magnetic_order_without_4f_moments": "none"}, "notes_on_the_results": {"notes": ["The plasma frequency is 4.97 eV in the ab plane and 4.71 along c, with a root mean square of 4.88. On their own k-mesh, these sums have 0.23 states per eV and atom at the Fermi level.", "The resistivity times λ is 18.0 × 10⁻¹⁶ Ω m² in the ab plane and 16.0 along c, with a harmonic mean of 17.3."]}, "run_times": {"this_property": ["Our DFT code, r²SCAN single point with band energies, 4 runs (5 atoms, 512 k-points): from 10 s (bands at 89 k-points) to 15 s (bands at 320 k-points) on 4 vCPUs (AMD EPYC), summing to 51 s.", "Our DFT code, r²SCAN single point with band energies (5 atoms, 512 k-points, bands at 556 k-points): 14 s on 16 vCPUs (AMD EPYC).", "BoltzTraP2, band interpolation and Boltzmann transport, 3 runs (5 atoms, 3 bands): from 8 s (556 irreducible k-points) to 9 s (264 irreducible k-points) on 4 vCPUs, summing to 26 s.", "Together these used 8.9 vCPU-minutes."]}}